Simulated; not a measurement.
{"formula": "Na4Ag2BiAs", "space_group": "Amm2", "property": "spin–orbit splittings at the band edges", "method": {"name": "r²SCAN with spin–orbit coupling", "program": "dft", "known_error": "In our tests on 11 semiconductors with no atom heavier than tellurium, r²SCAN's split-off energies were typically 5% under the measured ones (in Carrier and Wei, arXiv:cond-mat/0403409), while its gaps are usually too narrow, and its spin splittings have had only one test against measurement (Sakano et al., arXiv:1205.3005)."}, "notes": ["The bands, and so the gap, were made self-consistent with spin–orbit coupling, with no atom moved.", "Coordinates of k are in the reciprocal axes of the conventional cell.", "The remaining notes are on the crystal's structure and ground state.", "With spin–orbit coupling a gap in r²SCAN is usually too narrow, so it needn't be nearer the real one than the gap without."], "values": {"r²SCAN_gap_without_the_coupling_eV": 0.88, "r²SCAN_gap_with_the_coupling_eV": 0.7, "valence_top_at": "zone-boundary point k = (0, 1, 0)", "conduction_bottom_at": "near k = (0, 0.11, 0)", "valence_spin_splitting_meV": 0, "valence_spin_splitting_coefficient_α_eV_Å": 0.14, "conduction_spin_splitting_meV": 60}, "structure": {"cell": {"a": 5.679, "b": 9.107, "c": 7.757}, "sites": [["Na", "4d", 0, 0.1721, 0], ["Na", "4e", 0.5, 0.1844, 0.2951], ["Ag", "4c", 0.2512, 0, 0.6744], ["Bi", "2a", 0, 0, 0.3662], ["As", "2b", 0.5, 0, 0.9481]], "relaxed_in": "r²SCAN", "starting_structure": "a calculated one from the Open Quantum Materials Database"}, "ground_state": {"method": "r²SCAN", "program": "dft", "energy_above_hull_meV_per_atom": 10, "magnetic_order": "none"}, "notes_on_the_results": {"notes": ["Without the coupling, neither edge is a threefold level that lies clear of the other bands, so no split-off energy is given.", "Spins at the valence edge: the band's two branches lie within 1 meV of each other. Near the zone-boundary point k = (0, 1, 0) they part by 2αk, with a linear coefficient α of 0.14 eV Å along [1 0 0] and next to nothing across it. The spins keep mostly to one axis, along [0 1 0]. Their component along it makes up 95% of their squared length, with each direction of k weighted by its splitting squared. Rashba's pattern makes up 71% of the spins' squared length, with the same weights.", "Spins at the conduction edge: the band's two branches lie 60 meV apart. The edge lies 0.079 Å⁻¹ from Γ, where time reversal makes them meet, and 59 meV lower than the band there. The mean of the two branches is lower at the edge too, and without the coupling the edge already lies 0.06 Å⁻¹ from Γ. So it has been moved by something besides the splitting, and no linear coefficient describes it. Close to Γ the band's branches part by 2αk, with α of 1.03 eV Å along [0 1 0] and next to nothing across it, which doesn't count as the edge's.", "The remaining notes are on the crystal's structure and ground state.", "At its size, the gap in r²SCAN is typically 20 to 40% too narrow, by our tests, and can be under half the real one."]}, "run_times": {"this_property": ["r²SCAN+SOC single point with band energies (8 atoms, 105 k-points, with a search for the band edges over many further k-points): 21 s on 16 vCPUs (AMD EPYC)."]}}